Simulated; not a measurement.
{"formula": "CsAgHfTe3", "space_group": "P2_1/m", "property": "point defect", "of": {"defect": "Hf vacancy"}, "method": {"name": "HSE06 supercell at one k-point, with the atoms held where r²SCAN+rVV10 left them after a search in PBEsol, and corrected for its size", "program": "VASP 6.6.1, with our DFT code for the band gap and the permittivities, and pydefect 0.10.1 for the correction"}, "notes": ["At a charge of −2 or above, the vacancy's holes can bond the anions around it in many ways. So further starting structures brought those anions together, or moved one towards the empty site. The most promising new structures, if any, were also relaxed in r²SCAN+rVV10, and count where it finds them clearly lower. A still lower one isn't ruled out.", "The remaining notes are on the crystal's structure and ground state.", "r²SCAN+rVV10 puts Cu's and Ag's filled d levels too high, so such a compound's gap is typically 0.6 to 1.1 eV too narrow, and can close.", "With spin–orbit coupling a gap in r²SCAN+rVV10 is usually too narrow, so it needn't be nearer the real one than the gap without."], "caution": "Some of these results are doubtful; see the notes after them.", "structure": {"cell": {"a": 9.495, "b": 4.231, "c": 10.968, "beta": 113.51}, "sites": [["Cs", "2e", 0.2496, 0.25, 0.2774], ["Ag", "2e", 0.0723, 0.25, 0.6004], ["Hf", "2e", 0.6935, 0.25, 0.1632], ["Te", "2e", 0.1119, 0.25, 0.8663], ["Te", "2e", 0.5338, 0.25, 0.8705], ["Te", "2e", 0.7472, 0.25, 0.4348]], "relaxed_in": "r²SCAN+rVV10", "starting_structure": "a calculated one, made by putting other elements into a structure from the Materials Project or the Crystallography Open Database and relaxing it with the learned potential PET-OMat"}, "values": {"host_band_gap_eV": 0.77}, "ground_state": {"method": "r²SCAN+rVV10", "program": "our DFT code", "energy_above_hull_meV_per_atom": 0, "magnetic_order": "none"}, "notes_on_the_results": {"notes": ["Charges from +2 to −4 were calculated, in a supercell of 48 atoms whose images lie 11.3 Å apart. There, at one mean-value k-point, away from Γ, VASP relaxed 56 defect structures with PBEsol, and then, with r²SCAN+rVV10, the best at each charge that the defect held. A relaxation stops, often at its first step in the second functional, once it is predicted to gain under 4 meV more in the first or 8 meV in the second, and that gain is counted. One that runs out of steps may have up to 50 meV left. The size correction (after Kumagai and Oba) uses a static permittivity of 8 to 24 by axis, from our DFT code's perturbation theory with r²SCAN. That functional gives this crystal a direct gap of only 0.49 eV, so the permittivity is a rough one, from a coarse k-mesh that avoids the points of high symmetry.", "VASP then ran HSE06 on six of the defect's structures and on the perfect cell, with the atoms held. Those are the states that were stable in r²SCAN or might become so, and the hybrid hasn't tested any other charge. The valence-band top is the perfect cell's highest level, moved by r²SCAN's step from its k-point to the true top, and the gap of 0.8 eV is HSE06's by our DFT code. These values leave out spin–orbit coupling, which narrows the ground state's gap by 0.13 eV.", "The study in r²SCAN has these doubts. A separate search, for the crystal's doping limits, found this defect lower, with a formation energy at the valence-band top of 3.11 eV at a charge of −3. So which charges are stable isn't settled, nor is any level or energy that this undercuts. With the Fermi level at the conduction-band bottom, Ag on Hf's site and a distant vacancy of Ag together cost 0.8 eV less, so there this vacancy may turn into such a pair. Whether a charge more positive than −3 is stable isn't known, since that turns on an energy that this method can't give. The hybrid ran only on its structures, so a level beside a charge of −2, −3 and −4 isn't settled here either.", "As the Fermi level rises through the gap, the defect's charge seems to go from +1 to 0, then −1, then −4. (+1/0) isn't settled, and came out 0.04 eV above the valence-band top and 0.74 eV below the conduction-band bottom. (0/−1) isn't settled, and came out 0.54 eV above the valence-band top and 0.24 eV below the conduction-band bottom. (−1/−4) isn't settled: at a charge of −3, the search for a trapped hole found only one that has at most a quarter of its orbital on any one atom, and whose depth this method can't give. Such a carrier can still be a small polaron that one atom shares with its neighbours. By r²SCAN or r²SCAN+rVV10, with the self-interaction taken out, most that we examined had over two thirds of their orbital on seven atoms. Whatever that state's energy, the charges −2 and −4 cross 0.71 eV above the valence-band top and 0.07 eV below the conduction-band bottom. The charge of −1 may not be stable at all, since the state at a charge of −3 may lie lower.", "Counting from the valence-band top, the study from r²SCAN+rVV10's energies, in the same gap, has (0/−1) at 0.30 eV; (−1/−2) at 0.48 eV; (−2/−4) unsettled at 0.74 eV. Not all of that study's levels are settled.", "At a charge of −4, its 6 nearest Te (at first 2.81 to 2.95 Å away) move by up to 0.2 Å outwards and 0.1 Å inwards, and its 2 nearest Ag (at first 3.40 Å away) move by under 0.05 Å on average. At a charge of −1, with one unpaired electron and 44% of the atoms' spin on one Te, its 6 nearest Te (at first 2.81 to 2.95 Å away) move by up to 0.3 Å outwards and 0.4 Å inwards, and its 2 nearest Ag (at first 3.40 Å away) move by up to 0.1 Å outwards and 0.1 Å inwards, and two Te have formed a bond of 2.85 Å. At a charge of 0, one Te atom nearby moves 2.3 Å, into the empty site, and then has 4 Te at 2.89 to 3.18 Å. At a charge of +1, with one unpaired electron and 68% of the atoms' spin on two Te, one Te atom nearby moves 2.8 Å, into the empty site, and then has 5 Te at 2.99 to 3.20 Å and 1 Ag at 3.65 Å.", "These further numbers aren't settled. By HSE06's own states, at +2, +1, 0, −1, −2 and −4, (−1/−4) lies 0.06 eV below the conduction-band bottom.", "At a charge of 0 and +1 it has in effect become Te on Hf's site beside a vacancy of Te. No barrier to that change was calculated, so a plain vacancy may persist, with other levels. Only the nearest neighbours are listed, so longer bonds may be left out.", "In r²SCAN another spin lay about as low at a charge of −2. The hybrid wasn't run with that spin, so such a charge may be more stable than it seems here."], "on_the_method": {"known_error": "This sort of defect wasn't checked systematically, but donors' levels deeper than 0.1 eV were 0.3 eV from measured ones on average, and anion vacancies' 0.5 eV."}}, "run_times": {"this_property": ["Our DFT code, r²SCAN single point (12 atoms, 24 k-points): 13 s on 4 vCPUs (Intel Xeon).", "Our DFT code, r²SCAN single point (12 atoms, 120 k-points): 12 s on 16 vCPUs (Intel Xeon).", "Our DFT code, r²SCAN single point with band energies (12 atoms, 60 k-points, bands at 118 k-points): 37 s on 16 vCPUs (Intel Xeon).", "Our DFT code, r²SCAN single point with band energies, 2 runs (12 atoms): 26 s (48 k-points, bands at 4 k-points) and 41 s (60 k-points, bands at 21 k-points) on 4 vCPUs (Intel Xeon).", "Our DFT code, HSE06 single point, 2 runs (12 atoms, 48 k-points): 2.1 to 2.3 min each on 32 vCPUs (Intel Xeon).", "Our DFT code, r²SCAN DFPT permittivity and Born charges with their ground state (12 atoms, 30 k-points): 3.0 min on 16 vCPUs (AMD EPYC).", "Our DFT code, r²SCAN DFPT Γ-point phonons with their ground state (12 atoms, 30 k-points): 29 min on 16 vCPUs (Intel Xeon).", "pydefect, finite-size charge corrections, 64 runs: 2 to 8 s each on 4 vCPUs, summing to 2.2 min.", "Its runs, timed or not, include those on the perfect crystal, and the semilocal search for the defect's structures."]}}